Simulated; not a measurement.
{"formula": "CePt2Si2", "space_group": "P4/nmm", "property": "electric field gradients and quadrupole couplings", "method": {"name": "r²SCAN", "program": "dft", "known_error": "In our tests on 74 crystals, none a known magnet or with a U, 83 quadrupole couplings lay typically 10% from the measured ones, but small ones can be far off, and in four salts with nearly degenerate d orbitals Fe's Mössbauer splittings were mostly 1.6 to 3 times too large."}, "notes": ["Spin–orbit coupling is left out, which can move the gradients at and beside Ce and Pt. In our tests it moved some heavy elements' by next to nothing, and Bi's in Bi₂Se₃ by over half.", "The gradients are those of the magnetic state, whose order, uneven filling of the orbitals or slight distortion can give a site a gradient or an asymmetry that the structure's symmetry forbids.", "The remaining notes are on the crystal's structure and ground state.", "r²SCAN leaves the 4f electron of trivalent Ce at the Fermi level, which can make an insulator a metal. A partly filled 4f shell has several states in r²SCAN, and a calculation can end in one that is up to 0.1 eV per atom above the lowest.", "r²SCAN can give a metal moments that are too large, or that the real one lacks, and can choose the wrong order."], "caution": "Some of these results are doubtful; see the notes after them.", "values": {"sites": null}, "structure": {"origin_choice": 2, "cell": {"a": 4.271, "c": 9.774}, "sites": [["Ce", "2c", 0.25, 0.25, 0.2561], ["Pt", "2a", 0.75, 0.25, 0], ["Pt", "2c", 0.25, 0.25, 0.6208], ["Si", "2b", 0.75, 0.25, 0.5], ["Si", "2c", 0.25, 0.25, 0.8695]], "relaxed_in": "r²SCAN", "starting_structure": "a calculated one from the Materials Project"}, "ground_state": {"method": "r²SCAN", "program": "dft", "energy_above_hull_meV_per_atom": 0, "magnetic_order": "antiferromagnetic"}, "notes_on_the_results": {"notes": ["The gradients are for atoms at rest. Vzz is the tensor's principal value of largest size, in 10²¹ V/m², and η its asymmetry. A site's number counts its element's sites in the structure's order. None is given as a value, since a gradient at Pt didn't settle.", "At Pt1, Vzz = −7.81 along c and η = 0.04.", "The gradient at Pt2 didn't settle, since its Vzz of about +0.07 changes by 0.26 on a coarser mesh of k-points.", "By Löwdin's projections, Pt1's d orbitals hold 8.97 electrons, and dxy + dx²−y² − (dxz + dyz)/2 − dz² is 0.00, with z along the axis of Vzz. These counts move charge from anions to cations, so they compare only between sites with like neighbours, and to about 0.03 electron. A positive imbalance makes Vzz more positive, but uneven p orbitals, which aren't counted, often outweigh it.", "Vzz at other sites: Ce +3.93, Si1 −2.49, Si2 −0.45. Vzz at Ce is unsure, since the f shell may be partly filled, and this calculation can't be relied on for which of its orbitals are filled.", "At another element's site that isn't called unsure, a coarser mesh of k-points may change the gradient by up to a quarter, or by 0.04 × 10²¹ V/m² where it is small."]}, "run_times": {"this_property": ["r²SCAN single point with electric field gradients, 2 runs (20 atoms, spin-polarised, 800 eV cutoff): 4.1 min (256 k-points) and 5.4 min (512 k-points) on 16 vCPUs (AMD EPYC).", "r²SCAN single point (20 atoms, 256 k-points, spin-polarised): 3.4 min on 16 vCPUs (AMD EPYC).", "Together these used 3.4 vCPU-hours."]}}